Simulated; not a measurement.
{"material": "ZrO2 with Zn on 6.25% of the cation sites and W on 6.25% of the cation sites, stress-free", "series": ["Fluorite oxides with 2 Zn on cation sites and 2 W on cation sites, in a cell of 32 formula units, stress-free: the host changes", "ZrO2 with 2 X on cation sites and 2 W on cation sites, in a cell of 32 formula units, stress-free: the element X changes", "ZrO2 with n Zn on cation sites and n W on cation sites, in a cell of 32 formula units, stress-free: the number n changes"], "method": "Plane-wave PAW DFT in our DFT code, with static nuclei, in a neutral periodic cell of 32 formula units, Zr28Zn2W2O64. Structures were searched with the learned potential PET-MAD, which also proposed the steps, and relaxed on r²SCAN+rVV10's forces at the k-point (¼, ¼, ¼). Values in r²SCAN, PBEsol and LDA are each relaxed again in that functional, on its own lattice, and HSE06's are single points on the r²SCAN+rVV10 structures. Energies, gaps and charges are taken on four k-points that include Γ, after a search for lower electronic states, which also tries spin in the main method, and in the others if the gap is narrow. A gap is between the last filled and the first empty level there, a defect's included. The smooth cutoff is centred at 570 eV, or 510 eV in HSE06. The cell's edges are free and its angles held, but for the monoclinic phase's own. The polar phase's long axis is a, its polar and spacer layers alternate along b, and its polar axis is c. Space groups are those of the pure oxides. Each phase was tested for a plateau by relaxing its atoms further, towards 0.001 eV/Å, and then its cell if they moved, and any fall of over 0.5 meV per formula unit was kept. The cations are in one fixed quasi-random arrangement. Coordinations are Hoppe's effective ones, with their weighted bond lengths. The search for the tetragonal phase leans against forms in which Hf and Zr lose their eighth bond, and of two searches for a sevenfold phase, one that keeps it whole is preferred to one that half collapses. Two cells' levels are lined up by the mean electrostatic potential at their O atoms. There is no vibrational, surface or interface energy.", "known_errors": ["The checks against measurements give mean differences, for r²SCAN+rVV10 unless another method is named. Our marks were set beforehand. A value's is in brackets, and changes between compositions or stresses have to be within 50% of their size, with 80% going the right way.", "The polar phase's lattice constants, against measured ones of HfO2 with Ce, Y or Zr and of ZrO2: 0.6% off on 16 values (mark 1%). This met our marks.", "The HSE06 gap, against a film of Hf0.5Zr0.5O2: 6% too high on 1 value (mark 10%). This met our marks.", "The tetragonal phase's energy over the monoclinic's at 0 K, against the heats of that change in hot HfO2 and ZrO2: 28% too high on 2 values (mark 30%); the change is 98% off. This missed our marks.", "Whether the dopants with which one lab found a high remanent polarisation (Y, La, Sr, Ba, Nd, Sm and Er) favour polar over monoclinic HfO2, at 6.25%, more than those with a low one (Al, Ga, In, Mg, Co and Ni): 42 of 42 pairs go the right way. This met our marks. The order within either group wasn't tested.", "Which way HfO2's phases move with more Y, Sr, Ba, Mg or Ce, against experiment: 5 of 6 go the right way. This met our marks. The wrong one is Mg's.", "Other dopants weren't checked, nor the effects of vacancies or strain.", "VASP's r²SCAN+rVV10 differs by 6% on 23 energies (of 36 meV per formula unit on average).", "In undoped crystals, on 33 energies (of 47 meV per formula unit on average), the differences from the RPA are 6% for r²SCAN+rVV10, 33% for r²SCAN, 13% for PBEsol, 35% for LDA and 50% for HSE06.", "A doped cell's stress-free phases are searched twice, the second time harder. So a lower form may remain.", "Another quasi-random arrangement of the dopants changed 84 energies between phases by 24% on average, and 28 meV per formula unit at most."], "energy_over_the_polar_phase_meV_per_formula_unit": {"monoclinic (P2₁/c)": {"r²SCAN+rVV10": -28.5, "r²SCAN": -43.6, "PBEsol": -46.2, "LDA": -34.2, "HSE06": -54.7, "methods_agree_on_the_sign": "yes"}, "antipolar orthorhombic (Pbca)": {"r²SCAN+rVV10": -6.1, "r²SCAN": -0.8, "PBEsol": -3.7, "LDA": -6.3, "HSE06": 2.4, "methods_agree_on_the_sign": "no"}, "tetragonal (P4₂/nmc)": {"r²SCAN+rVV10": 6.3, "r²SCAN": 4.5, "PBEsol": 7.9, "LDA": 2.1, "HSE06": 5.5, "methods_agree_on_the_sign": "yes"}}, "lowest_of_these": {"r²SCAN+rVV10": "monoclinic", "r²SCAN": "monoclinic", "PBEsol": "monoclinic", "LDA": "monoclinic", "HSE06": "monoclinic"}, "r²SCAN+rVV10_over_the_polar_phase_in_two_other_quasi_random_arrangements_searched_once_meV_per_formula_unit": [{"monoclinic": -41.0, "antipolar": -9.9, "tetragonal": -22.1}, {"monoclinic": -21.3, "antipolar": -10.3, "tetragonal": 5.3}], "changes": {"from": "ZrO2, stress-free", "the monoclinic (P2₁/c) phase's energy over the polar phase's, in meV per formula unit": {"r²SCAN+rVV10": 5.7, "r²SCAN": 6.8, "PBEsol": 6.5, "LDA": 5.3, "HSE06": 8.0, "methods_agree_on_the_sign": "yes"}, "the antipolar orthorhombic (Pbca) phase's energy over the polar phase's, in meV per formula unit": {"r²SCAN+rVV10": 7.7, "r²SCAN": 9.2, "PBEsol": 7.5, "LDA": 6.9, "HSE06": 9.8, "methods_agree_on_the_sign": "yes"}, "the tetragonal (P4₂/nmc) phase's energy over the polar phase's, in meV per formula unit": {"r²SCAN+rVV10": -20.5, "r²SCAN": -25.9, "PBEsol": -18.1, "LDA": -8.0, "HSE06": -26.2, "methods_agree_on_the_sign": "yes"}, "the polar phase's gap, in eV": {"r²SCAN+rVV10": -1.48, "r²SCAN": -1.43, "PBEsol": -1.3, "LDA": -1.37, "HSE06": -1.51, "methods_agree_on_the_sign": "yes"}, "the polar phase's last filled and first empty levels, in eV": {"HSE06": [0.16, -1.35]}}, "phases": {"polar orthorhombic (Pca2₁)": {"search": "PET-MAD relaxed 51 starts, of which 51 kept this phase, and r²SCAN+rVV10 refined 4.", "r²SCAN+rVV10": {"a_b_c_A": [5.263, 5.037, 5.069], "volume_per_cation_site_A3": 33.59, "by_element": {"Zn": {"coordination": 5.5, "bond_A": 2.121, "bader_charge_e": 1.41}, "Zr": {"coordination": 6.6, "bond_A": 2.139, "bader_charge_e": 2.69}, "W": {"coordination": 6.3, "bond_A": 1.965, "bader_charge_e": 3.14}, "O": {"coordination": 3.3, "bond_A": 2.119, "bader_charge_e": -1.32}}, "mean_anion_shifts_from_fluorite_A": {"tetragonal_along_a": 0.366, "polar_along_c": 0.273, "antipolar_along_c": 0.278}, "rms_shift_from_the_pure_phase_A": 0.1}, "r²SCAN": {"a_b_c_A": [5.284, 5.049, 5.084]}, "PBEsol": {"a_b_c_A": [5.25, 5.029, 5.06]}, "LDA": {"a_b_c_A": [5.202, 4.993, 5.018]}, "gap_eV": {"r²SCAN+rVV10": 2.92, "r²SCAN": 2.97, "PBEsol": 2.57, "LDA": 2.53, "HSE06": 4.01}}, "monoclinic (P2₁/c)": {"search": "PET-MAD relaxed 51 starts, of which 51 kept this phase, and r²SCAN+rVV10 refined 2.", "r²SCAN+rVV10": {"a_b_c_A": [5.271, 5.109, 5.209], "angles_deg": [90.0, 90.0, 99.0], "volume_per_cation_site_A3": 34.64, "by_element": {"Zn": {"coordination": 4.8, "bond_A": 2.071, "bader_charge_e": 1.41}, "Zr": {"coordination": 6.6, "bond_A": 2.137, "bader_charge_e": 2.68}, "W": {"coordination": 6.3, "bond_A": 1.966, "bader_charge_e": 3.14}, "O": {"coordination": 3.3, "bond_A": 2.118, "bader_charge_e": -1.31}}}, "r²SCAN": {"a_b_c_A": [5.318, 5.136, 5.2], "angles_deg": [90.0, 90.0, 99.2]}, "PBEsol": {"a_b_c_A": [5.279, 5.111, 5.19], "angles_deg": [90.0, 90.0, 99.4]}, "LDA": {"a_b_c_A": [5.219, 5.067, 5.16], "angles_deg": [90.0, 90.0, 99.4]}, "gap_eV": {"r²SCAN+rVV10": 2.9, "r²SCAN": 2.93, "PBEsol": 2.55, "LDA": 2.5, "HSE06": 4.0}, "last_filled_and_first_empty_levels'_shifts_from_the_polar_phase_eV": {"HSE06": [-0.03, -0.04]}}, "antipolar orthorhombic (Pbca)": {"search": "PET-MAD relaxed 51 starts, of which 51 kept this phase, and r²SCAN+rVV10 refined 2.", "r²SCAN+rVV10": {"a_b_c_A": [5.236, 5.01, 5.07], "volume_per_cation_site_A3": 33.25, "by_element": {"Zn": {"coordination": 5.9, "bond_A": 2.156, "bader_charge_e": 1.42}, "Zr": {"coordination": 6.7, "bond_A": 2.143, "bader_charge_e": 2.69}, "W": {"coordination": 6.6, "bond_A": 1.979, "bader_charge_e": 3.14}, "O": {"coordination": 3.3, "bond_A": 2.124, "bader_charge_e": -1.32}}}, "r²SCAN": {"a_b_c_A": [5.247, 5.024, 5.085]}, "PBEsol": {"a_b_c_A": [5.226, 5.002, 5.06]}, "LDA": {"a_b_c_A": [5.187, 4.965, 5.018]}, "gap_eV": {"r²SCAN+rVV10": 2.84, "r²SCAN": 2.86, "PBEsol": 2.49, "LDA": 2.44, "HSE06": 3.93}, "last_filled_and_first_empty_levels'_shifts_from_the_polar_phase_eV": {"HSE06": [0.0, -0.08]}}, "tetragonal (P4₂/nmc)": {"search": "PET-MAD relaxed 51 starts, of which 51 kept this phase, and r²SCAN+rVV10 refined 10.", "r²SCAN+rVV10": {"a_b_c_A": [5.238, 5.074, 5.07], "volume_per_cation_site_A3": 33.68, "by_element": {"Zn": {"coordination": 4.2, "bond_A": 2.017, "bader_charge_e": 1.4}, "Zr": {"coordination": 6.3, "bond_A": 2.137, "bader_charge_e": 2.69}, "W": {"coordination": 5.4, "bond_A": 1.912, "bader_charge_e": 3.14}, "O": {"coordination": 3.0, "bond_A": 2.106, "bader_charge_e": -1.32}}, "rms_shift_from_the_pure_phase_A": 0.22, "share_of_Hf_and_Zr_with_eight_bonds_of_those_that_vacancies_allow": 0.79}, "r²SCAN": {"a_b_c_A": [5.272, 5.087, 5.085]}, "PBEsol": {"a_b_c_A": [5.221, 5.064, 5.06]}, "LDA": {"a_b_c_A": [5.152, 5.026, 5.022]}, "gap_eV": {"r²SCAN+rVV10": 3.23, "r²SCAN": 3.26, "PBEsol": 2.88, "LDA": 2.8, "HSE06": 4.32}, "last_filled_and_first_empty_levels'_shifts_from_the_polar_phase_eV": {"HSE06": [-0.15, 0.15]}}, "non-polar orthorhombic (Pbcn)": {"search": "PET-MAD relaxed 51 starts, of which 49 kept this phase, and r²SCAN+rVV10 refined 3.", "not_found": "In r²SCAN+rVV10 it relaxed to a structure nearer to the tetragonal phase. It ended 0.22 Å rms from the pure tetragonal phase, with 0 atoms over 0.7 Å from its sites, and 11% of the way to the polar phase. That end lies at +6.3 meV per formula unit from the polar phase."}}, "r²SCAN+rVV10_structure_of_the_polar_phase": {"cell_A": [[10.526, 0.0, 0.0], [0.0, 10.073, 0.0], [0.0, 0.0, 10.139]], "fractional_positions": {"Zn": "0.0147 0.9980 0.0108; 0.5256 0.4922 0.5068", "Zr": "0.0181 0.0104 0.4969; 0.9845 0.2383 0.2455; 0.9869 0.2367 0.7508; 0.0125 0.5103 0.0003; 0.0107 0.5081 0.5008; 0.9830 0.7474 0.2537; 0.9813 0.7473 0.7544; 0.2342 0.0123 0.2438; 0.2310 0.0093 0.7528; 0.2610 0.2383 0.9931; 0.2691 0.2434 0.4980; 0.2328 0.5050 0.7506; 0.2680 0.7484 0.9933; 0.2622 0.7431 0.5015; 0.5129 0.0091 0.0034; 0.5134 0.0078 0.4947; 0.4900 0.2478 0.2585; 0.4854 0.2407 0.7489; 0.5149 0.5079 0.9969; 0.4868 0.7385 0.2512; 0.7370 0.0116 0.2464; 0.7391 0.0106 0.7562; 0.7668 0.2424 0.0006; 0.7668 0.2417 0.5005; 0.7314 0.5106 0.2515; 0.7334 0.5067 0.7480; 0.7695 0.7486 0.0009; 0.7609 0.7407 0.4990", "W": "0.2309 0.5129 0.2491; 0.4852 0.7339 0.7410", "O": "0.1380 0.1571 0.1298; 0.1193 0.1465 0.3750; 0.1348 0.1424 0.6232; 0.1234 0.1497 0.8713; 0.0714 0.4224 0.1907; 0.1891 0.4170 0.4144; 0.0690 0.4067 0.6756; 0.1844 0.4148 0.9321; 0.1470 0.6406 0.1330; 0.1109 0.6412 0.3745; 0.1378 0.6395 0.6256; 0.1137 0.6452 0.8788; 0.0710 0.9096 0.1882; 0.1869 0.9094 0.4277; 0.0737 0.9036 0.6718; 0.1845 0.9093 0.9264; 0.3848 0.1232 0.1267; 0.3677 0.1040 0.3748; 0.3838 0.1014 0.6251; 0.3676 0.1024 0.8765; 0.3105 0.3650 0.1882; 0.4330 0.3382 0.4323; 0.3161 0.3397 0.6792; 0.4293 0.3426 0.9289; 0.3799 0.6015 0.1243; 0.3426 0.6119 0.3598; 0.3985 0.6130 0.6222; 0.3695 0.6119 0.8652; 0.3261 0.8506 0.1639; 0.4322 0.8369 0.4299; 0.3239 0.8293 0.6893; 0.4404 0.8360 0.9139; 0.6351 0.1455 0.1261; 0.6170 0.1421 0.3750; 0.6339 0.1338 0.6264; 0.6115 0.1455 0.8781; 0.5656 0.4096 0.1742; 0.6868 0.4019 0.4216; 0.5709 0.4063 0.6874; 0.6847 0.4165 0.9316; 0.6322 0.6455 0.1215; 0.6134 0.6429 0.3763; 0.6296 0.6553 0.6354; 0.6049 0.6528 0.8680; 0.5661 0.9107 0.1830; 0.6822 0.9109 0.4331; 0.5574 0.8912 0.6869; 0.6821 0.9156 0.9357; 0.8840 0.1059 0.1213; 0.8684 0.1072 0.3726; 0.8875 0.1031 0.6239; 0.8582 0.1191 0.8681; 0.8230 0.3458 0.1772; 0.9386 0.3380 0.4303; 0.8193 0.3420 0.6764; 0.9367 0.3443 0.9299; 0.8885 0.6118 0.1260; 0.8631 0.6054 0.3767; 0.8823 0.6076 0.6261; 0.8618 0.6075 0.8767; 0.8147 0.8398 0.1833; 0.9315 0.8400 0.4323; 0.8135 0.8424 0.6804; 0.9291 0.8452 0.9256"}}, "run_times": ["one phase's search with PET-MAD, and its r²SCAN+rVV10 relaxations in our DFT code, 20 runs (96 atoms): 119 to 859 s each on 8 vCPUs (AMD EPYC, AMD EPYC 9755, Intel Xeon, Intel Xeon 6975P-C, Intel Xeon Platinum 8488C).", "tighter r²SCAN+rVV10 relaxations of the phases in our DFT code, 12 runs (96 atoms): 48 to 87 s each on 8 vCPUs (AMD EPYC 9755).", "r²SCAN+rVV10 single points in our DFT code, with a search for lower electronic states and Bader charges (96 atoms): 1,411 s on 8 vCPUs (AMD EPYC 9755).", "the phases, bands and saddle relaxed again in r²SCAN, in our DFT code, with steps from PET-MAD (96 atoms): 2,698 s on 8 vCPUs (AMD EPYC 9755).", "tighter r²SCAN relaxations of the phases in our DFT code (96 atoms): 392 s on 8 vCPUs (AMD EPYC 9755).", "r²SCAN single points in our DFT code, with a search for lower electronic states (96 atoms): 920 s on 8 vCPUs (AMD EPYC 9755).", "the phases, bands and saddle relaxed again in PBEsol, in our DFT code, with steps from PET-MAD (96 atoms): 1,942 s on 8 vCPUs (AMD EPYC 9755).", "tighter PBEsol relaxations of the phases in our DFT code (96 atoms): 186 s on 8 vCPUs (AMD EPYC 9755).", "PBEsol single points in our DFT code, with a search for lower electronic states (96 atoms): 167 s on 8 vCPUs (AMD EPYC 9755).", "the phases, bands and saddle relaxed again in LDA, in our DFT code, with steps from PET-MAD (96 atoms): 2,425 s on 8 vCPUs (AMD EPYC 9755).", "tighter LDA relaxations of the phases in our DFT code (96 atoms): 125 s on 8 vCPUs (AMD EPYC 9755).", "LDA single points in our DFT code, with a search for lower electronic states (96 atoms): 174 s on 8 vCPUs (AMD EPYC 9755).", "HSE06 single points in our DFT code, with a search for lower electronic states, 2 runs (96 atoms): 55 to 100 s each on one H100.", "r²SCAN+rVV10 single points in our DFT code, with a search for lower electronic states, 3 runs (96 atoms): 163 to 227 s each on 8 vCPUs (AMD EPYC 9755)."]}